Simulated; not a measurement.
{"formula": "Ta6NbW3", "space_group": "P2_1/m", "property": "plasma frequency and Fermi velocity", "method": {"name": "r²SCAN", "program": "The DFT code and BoltzTraP2 26.3.1", "known_error": "In our tests on 28 metals, its plasma frequencies missed the measured ones by 13% in the median and were mostly too high, most of all in the magnets Fe and FeSn, at 1.7 and 2.6 times the measured."}, "notes": ["The sums over the Fermi surface are at 300 K, without spin–orbit coupling. The plasma frequency is Drude's, unscreened. All electrons are taken to have one mean free path λ, which isn't calculated. Correlations that make electrons heavier are left out."], "caution": "Some of these results are doubtful; see the notes after them.", "structure": {"cell": {"a": 8.001, "b": 4.596, "c": 9.751, "beta": 105.34}, "sites": [["Ta", "2e", 0.0483, 0.25, 0.4018], ["Ta", "2e", 0.2419, 0.25, 0.9944], ["Ta", "2e", 0.3524, 0.25, 0.2971], ["Ta", "2e", 0.4443, 0.25, 0.5979], ["Ta", "2e", 0.6611, 0.25, 0.2047], ["Ta", "2e", 0.855, 0.25, 0.7999], ["Nb", "2e", 0.5506, 0.25, 0.8992], ["W", "2e", 0.1481, 0.25, 0.6977], ["W", "2e", 0.7475, 0.25, 0.5023], ["W", "2e", 0.9527, 0.25, 0.1017]], "relaxed_in": "r²SCAN", "starting_structure": "a calculated one from the Alexandria database"}, "values": {"plasma_frequency_eV": 5.52, "rms_fermi_velocity_1e5_m_per_s": 4.61, "resistivity_times_mean_free_path_1e-16_ohm_m2": 8.12, "lowest_plasma_frequency_eV": 5.16, "highest_plasma_frequency_eV": 5.7, "resistivity_times_mean_free_path_along_best_axis_1e-16_ohm_m2": 7.49, "resistivity_times_mean_free_path_along_worst_axis_1e-16_ohm_m2": 9.43}, "ground_state": {"method": "r²SCAN", "program": "dft", "energy_above_hull_meV_per_atom": 16, "magnetic_order": "none"}, "notes_on_the_results": {"notes": ["The plasma frequency is 5.70 eV at 4° from a, 5.69 along b and 5.16 at 4° from the normal to the ab plane, with a root mean square of 5.52. On their own k-mesh, these sums have 0.95 states per eV and atom at the Fermi level.", "The resistivity times λ is 7.49 × 10⁻¹⁶ Ω m² along b, 7.70 at 8° from a and 9.43 at 8° from the normal to the ab plane, with a harmonic mean of 8.12.", "These figures aren't quite converged: between the two densest k-meshes that were used, the lowest, the middle and the highest plasma frequency differ by 0.21, 0.24 and 0.16 eV, and their root mean square by 4%.", "A check of the slopes at some points suggests that the interpolation makes the plasma frequency about 4% too low."]}, "run_times": {"this_property": ["r²SCAN single point with band energies, 28 runs (20 atoms, 140 k-points): from 21 s (bands at 63 k-points) to 2.4 min (bands at 320 k-points) on 16 vCPUs, summing to 36 min.", "BoltzTraP2, band interpolation and Boltzmann transport, 4 runs (20 atoms, 17 bands): from 4 s (63 irreducible k-points) to 10 s (1,254 irreducible k-points) on 4 vCPUs (AMD EPYC), summing to 27 s.", "BoltzTraP2, band interpolation and Boltzmann transport, 2 runs (20 atoms, 17 bands): 41 s (3,321 irreducible k-points) and 5.3 min (9,389 irreducible k-points) on 32 vCPUs.", "Together these used 13 vCPU-hours."]}}